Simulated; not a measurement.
{"material": "amorphous Zn₀.₈Hf₀.₂O₁.₂ on GaN", "family": "amorphous insulators on GaN and silicon carbide", "design": {"channel": "GaN", "host": "Zn", "guest": "Hf", "share": 0.2, "nitrogen": 0}, "what": "one periodic stack of amorphous Zn₀.₈Hf₀.₂O₁.₂ and GaN(0001), with two interfaces", "formula": "Ga120Hf12Zn48H18N120O81", "method": "Quenched from the melt with the learned potential PET-MAD, and partly relaxed in r²SCAN with the channel's inner planes held. The barriers use this stack's line-up, HSE06 edges for the channel, and dielectric-dependent PBE0 edges for the vibrating glass. The channel is two mirrored halves, whose backs are capped with hydrogen and face each other across a gap.", "check_against_measurements": {"summary": "Barriers for holes were compared with 18 photoemission values from three groups, mostly of simple oxides on GaN. A change of insulator within one group's values was 0.63 eV off, against 1.03 eV for predicting no change, but among the metal oxides alone it was hardly better than predicting no change. Barriers for electrons failed the same check (1.6 eV off, no better than no change), and oxynitrides, the interface's own dipole and the other properties are unchecked.", "properties": {"barrier for holes": {"bar": "missed, with an error in a change of 0.63 eV, where 0.5 was allowed and predicting no change gives 1.03", "least_change_taken_as_resolved": "0.65 eV"}}, "failed": {"barrier for electrons": "an error in a change of 1.63 eV, against a bar of 0.50 and 1.60 for predicting no change"}}, "known_limit": "Against 12 measured cases on GaN and SiC, ten of this method's conduction edges were within about 0.8 eV, as often high as low. MgO's was about 3 eV too low, and that of an oxide of Al and Ti 1.5 eV too high. So a change in the barrier for electrons between insulators was no better than predicting none.", "caveats": ["By our own rule, a cell is partly crystallised if its cations' strongest Bragg peak is over half a perfect crystal's. Glassy ones have 0.15 to 0.4 of it, and some lie between.", "The hybrid's gaps of these glasses can miss those of real films by about 2 eV either way. Silica's is 9.9 eV against a measured 8.9 (Afanas'ev and Stesmans, 2000), and MgO's barriers on GaN are 2.3 eV for holes and 0.1 for electrons, against a measured 1.2 and 2.8 (Supardan and colleagues, 2019)."], "against_photoemission": "This very pair wasn't compared. In the check's ZnO on GaN, the barrier for holes is 0.71 eV below one group's measured value. This design may miss by another amount.", "quench_ps": 13.8, "partly_crystallised": false, "strongest_bragg_peak_of_the_cations": 0.33, "barriers_ev": {"electrons": -0.136, "holes": 0.987}, "r2scan_gap_at_one_k_point_ev": 1.972, "largest_force_left_ev_angstrom": 0.116, "structure_from_learned_potential": {"lattice_angstrom": [[9.567, 5.524, 0.0], [-9.567, 5.524, 0.0], [0.0, 0.0, 49.008]], "sites_fractional": [["Ga", 0.0032, 0.4982, 0.5717], ["Ga", 0.1658, 0.8287, 0.5726], ["Ga", 0.0035, 0.9981, 0.5702], ["Ga", 0.1691, 0.3314, 0.5721], ["Ga", 0.3365, 0.666, 0.5726], ["Ga", 0.3401, 0.1671, 0.572], ["Ga", 0.5013, 0.5002, 0.5726], ["Ga", 0.6696, 0.8345, 0.5739], ["Ga", 0.5022, 0.9988, 0.5736], ["Ga", 0.6713, 0.333, 0.5722], ["Ga", 0.836, 0.6681, 0.5713], ["Ga", 0.8357, 0.1646, 0.572], ["N", 0.1699, 0.6649, 0.5593], ["N", 0.3353, 0.9969, 0.5601], ["N", 0.1724, 0.1665, 0.559], ["N", 0.335, 0.4994, 0.5594], ["N", 0.5035, 0.8342, 0.5601], ["N", 0.5054, 0.3353, 0.5593], ["N", 0.6673, 0.6681, 0.5598], ["N", 0.8345, 0.9979, 0.5592], ["N", 0.6675, 0.1645, 0.5597], ["N", 0.8361, 0.4996, 0.5592], ["N", 0.0032, 0.8316, 0.5582], ["N", 0.0016, 0.3305, 0.5592], ["Ga", 0.1672, 0.6666, 0.5196], ["Ga", 0.3336, 0.9993, 0.5199], ["Ga", 0.1678, 0.1671, 0.5193], ["Ga", 0.3337, 0.5001, 0.5196], ["Ga", 0.5007, 0.8336, 0.52], ["Ga", 0.5008, 0.3338, 0.5196], ["Ga", 0.6666, 0.6672, 0.5198], ["Ga", 0.8328, 0.9994, 0.5195], ["Ga", 0.6664, 0.1661, 0.5197], ["Ga", 0.8336, 0.4998, 0.5195], ["Ga", 0.0007, 0.8329, 0.519], ["Ga", 0.0002, 0.3329, 0.5194], ["N", 0.0, 0.5, 0.5065], ["N", 0.1667, 0.8333, 0.5065], ["N", 0.0, 0.0, 0.5065], ["N", 0.1667, 0.3333, 0.5065], ["N", 0.3333, 0.6667, 0.5065], ["N", 0.3333, 0.1667, 0.5065], ["N", 0.5, 0.5, 0.5065], ["N", 0.6667, 0.8333, 0.5065], ["N", 0.5, 0.0, 0.5065], ["N", 0.6667, 0.3333, 0.5065], ["N", 0.8333, 0.6667, 0.5065], ["N", 0.8333, 0.1667, 0.5065], ["Ga", 0.0, 0.5, 0.4665], ["Ga", 0.1667, 0.8333, 0.4665], ["Ga", 0.0, 0.0, 0.4665], ["Ga", 0.1667, 0.3333, 0.4665], ["Ga", 0.3333, 0.6667, 0.4665], ["Ga", 0.3333, 0.1667, 0.4665], ["Ga", 0.5, 0.5, 0.4665], ["Ga", 0.6667, 0.8333, 0.4665], ["Ga", 0.5, 0.0, 0.4665], ["Ga", 0.6667, 0.3333, 0.4665], ["Ga", 0.8333, 0.6667, 0.4665], ["Ga", 0.8333, 0.1667, 0.4665], ["N", 0.1667, 0.6667, 0.4535], ["N", 0.3333, 1.0, 0.4535], ["N", 0.1667, 0.1667, 0.4535], ["N", 0.3333, 0.5, 0.4535], ["N", 0.5, 0.8333, 0.4535], ["N", 0.5, 0.3333, 0.4535], ["N", 0.6667, 0.6667, 0.4535], ["N", 0.8333, 1.0, 0.4535], ["N", 0.6667, 0.1667, 0.4535], ["N", 0.8333, 0.5, 0.4535], ["N", 0.0, 0.8333, 0.4535], ["N", 1.0, 0.3333, 0.4535], ["Ga", 0.1667, 0.6667, 0.4135], ["Ga", 0.3333, 1.0, 0.4135], ["Ga", 0.1667, 0.1667, 0.4135], ["Ga", 0.3333, 0.5, 0.4135], ["Ga", 0.5, 0.8333, 0.4135], ["Ga", 0.5, 0.3333, 0.4135], ["Ga", 0.6667, 0.6667, 0.4135], ["Ga", 0.8333, 1.0, 0.4135], ["Ga", 0.6667, 0.1667, 0.4135], ["Ga", 0.8333, 0.5, 0.4135], ["Ga", 0.0, 0.8333, 0.4135], ["Ga", 1.0, 0.3333, 0.4135], ["N", 0.0, 0.5, 0.4005], ["N", 0.1667, 0.8333, 0.4005], ["N", 0.0, 0.0, 0.4005], ["N", 0.1667, 0.3333, 0.4005], ["N", 0.3333, 0.6667, 0.4005], ["N", 0.3333, 0.1667, 0.4005], ["N", 0.5, 0.5, 0.4005], ["N", 0.6667, 0.8333, 0.4005], ["N", 0.5, 0.0, 0.4005], ["N", 0.6667, 0.3333, 0.4005], ["N", 0.8333, 0.6667, 0.4005], ["N", 0.8333, 0.1667, 0.4005], ["Ga", 0.0, 0.5, 0.3605], ["Ga", 0.1667, 0.8333, 0.3605], ["Ga", 0.0, 0.0, 0.3605], ["Ga", 0.1667, 0.3333, 0.3605], ["Ga", 0.3333, 0.6667, 0.3605], ["Ga", 0.3333, 0.1667, 0.3605], ["Ga", 0.5, 0.5, 0.3605], ["Ga", 0.6667, 0.8333, 0.3605], ["Ga", 0.5, 0.0, 0.3605], ["Ga", 0.6667, 0.3333, 0.3605], ["Ga", 0.8333, 0.6667, 0.3605], ["Ga", 0.8333, 0.1667, 0.3605], ["N", 0.1667, 0.6667, 0.3475], ["N", 0.3333, 1.0, 0.3475], ["N", 0.1667, 0.1667, 0.3475], ["N", 0.3333, 0.5, 0.3475], ["N", 0.5, 0.8333, 0.3475], ["N", 0.5, 0.3333, 0.3475], ["N", 0.6667, 0.6667, 0.3475], ["N", 0.8333, 1.0, 0.3475], ["N", 0.6667, 0.1667, 0.3475], ["N", 0.8333, 0.5, 0.3475], ["N", 0.0, 0.8333, 0.3475], ["N", 1.0, 0.3333, 0.3475], ["H", 0.3333, 1.0, 0.3267], ["H", 0.1667, 0.1667, 0.3267], ["H", 0.3333, 0.5, 0.3267], ["H", 0.5, 0.8333, 0.3267], ["H", 0.6667, 0.6667, 0.3267], ["H", 0.6667, 0.1667, 0.3267], ["H", 0.8333, 0.5, 0.3267], ["H", 0.0, 0.8333, 0.3267], ["H", 1.0, 0.3333, 0.3267], ["Ga", 0.9989, 0.5008, 0.0007], ["Ga", 0.1663, 0.8301, 0.999], ["Ga", 0.9972, 0.999, 0.0002], ["Ga", 0.161, 0.3317, 0.9992], ["Ga", 0.3277, 0.6625, 0.0009], ["Ga", 0.3301, 0.169, 0.0006], ["Ga", 0.4979, 0.5032, 0.0006], ["Ga", 0.6608, 0.8314, 0.9995], ["Ga", 0.4978, 0.0016, 0.9988], ["Ga", 0.6607, 0.3349, 0.9998], ["Ga", 0.8315, 0.6685, 0.9992], ["Ga", 0.8266, 0.1646, 0.9991], ["N", 0.1635, 0.6658, 0.014], ["N", 0.3308, 0.0, 0.0119], ["N", 0.1617, 0.1656, 0.0134], ["N", 0.3284, 0.4968, 0.0132], ["N", 0.4957, 0.8336, 0.0127], ["N", 0.4976, 0.3354, 0.0137], ["N", 0.6668, 0.6693, 0.0131], ["N", 0.8289, 0.9992, 0.0122], ["N", 0.6629, 0.1685, 0.0125], ["N", 0.8298, 0.5004, 0.0122], ["N", 0.9999, 0.8328, 0.0125], ["N", 0.993, 0.3307, 0.0129], ["Ga", 0.1663, 0.6668, 0.0533], ["Ga", 0.3331, 0.9998, 0.0524], ["Ga", 0.166, 0.1668, 0.0529], ["Ga", 0.3325, 0.4992, 0.0529], ["Ga", 0.4997, 0.8337, 0.0526], ["Ga", 0.5, 0.3337, 0.0531], ["Ga", 0.6671, 0.6673, 0.0528], ["Ga", 0.8328, 0.0, 0.0525], ["Ga", 0.6664, 0.167, 0.0526], ["Ga", 0.8328, 0.5001, 0.0525], ["Ga", 0.0002, 0.8331, 0.0525], ["Ga", 0.9993, 0.3328, 0.0527], ["N", 0.0, 0.5, 0.0661], ["N", 0.1667, 0.8333, 0.0661], ["N", 0.0, 0.0, 0.0661], ["N", 0.1667, 0.3333, 0.0661], ["N", 0.3333, 0.6667, 0.0661], ["N", 0.3333, 0.1667, 0.0661], ["N", 0.5, 0.5, 0.0661], ["N", 0.6667, 0.8333, 0.0661], ["N", 0.5, 0.0, 0.0661], ["N", 0.6667, 0.3333, 0.0661], ["N", 0.8333, 0.6667, 0.0661], ["N", 0.8333, 0.1667, 0.0661], ["Ga", 0.0, 0.5, 0.106], ["Ga", 0.1667, 0.8333, 0.106], ["Ga", 0.0, 0.0, 0.106], ["Ga", 0.1667, 0.3333, 0.106], ["Ga", 0.3333, 0.6667, 0.106], ["Ga", 0.3333, 0.1667, 0.106], ["Ga", 0.5, 0.5, 0.106], ["Ga", 0.6667, 0.8333, 0.106], ["Ga", 0.5, 0.0, 0.106], ["Ga", 0.6667, 0.3333, 0.106], ["Ga", 0.8333, 0.6667, 0.106], ["Ga", 0.8333, 0.1667, 0.106], ["N", 0.1667, 0.6667, 0.1191], ["N", 0.3333, 1.0, 0.1191], ["N", 0.1667, 0.1667, 0.1191], ["N", 0.3333, 0.5, 0.1191], ["N", 0.5, 0.8333, 0.1191], ["N", 0.5, 0.3333, 0.1191], ["N", 0.6667, 0.6667, 0.1191], ["N", 0.8333, 1.0, 0.1191], ["N", 0.6667, 0.1667, 0.1191], ["N", 0.8333, 0.5, 0.1191], ["N", 0.0, 0.8333, 0.1191], ["N", 1.0, 0.3333, 0.1191], ["Ga", 0.1667, 0.6667, 0.159], ["Ga", 0.3333, 1.0, 0.159], ["Ga", 0.1667, 0.1667, 0.159], ["Ga", 0.3333, 0.5, 0.159], ["Ga", 0.5, 0.8333, 0.159], ["Ga", 0.5, 0.3333, 0.159], ["Ga", 0.6667, 0.6667, 0.159], ["Ga", 0.8333, 1.0, 0.159], ["Ga", 0.6667, 0.1667, 0.159], ["Ga", 0.8333, 0.5, 0.159], ["Ga", 0.0, 0.8333, 0.159], ["Ga", 1.0, 0.3333, 0.159], ["N", 0.0, 0.5, 0.172], ["N", 0.1667, 0.8333, 0.172], ["N", 0.0, 0.0, 0.172], ["N", 0.1667, 0.3333, 0.172], ["N", 0.3333, 0.6667, 0.172], ["N", 0.3333, 0.1667, 0.172], ["N", 0.5, 0.5, 0.172], ["N", 0.6667, 0.8333, 0.172], ["N", 0.5, 0.0, 0.172], ["N", 0.6667, 0.3333, 0.172], ["N", 0.8333, 0.6667, 0.172], ["N", 0.8333, 0.1667, 0.172], ["Ga", 0.0, 0.5, 0.212], ["Ga", 0.1667, 0.8333, 0.212], ["Ga", 0.0, 0.0, 0.212], ["Ga", 0.1667, 0.3333, 0.212], ["Ga", 0.3333, 0.6667, 0.212], ["Ga", 0.3333, 0.1667, 0.212], ["Ga", 0.5, 0.5, 0.212], ["Ga", 0.6667, 0.8333, 0.212], ["Ga", 0.5, 0.0, 0.212], ["Ga", 0.6667, 0.3333, 0.212], ["Ga", 0.8333, 0.6667, 0.212], ["Ga", 0.8333, 0.1667, 0.212], ["N", 0.1667, 0.6667, 0.225], ["N", 0.3333, 1.0, 0.225], ["N", 0.1667, 0.1667, 0.225], ["N", 0.3333, 0.5, 0.225], ["N", 0.5, 0.8333, 0.225], ["N", 0.5, 0.3333, 0.225], ["N", 0.6667, 0.6667, 0.225], ["N", 0.8333, 1.0, 0.225], ["N", 0.6667, 0.1667, 0.225], ["N", 0.8333, 0.5, 0.225], ["N", 0.0, 0.8333, 0.225], ["N", 1.0, 0.3333, 0.225], ["H", 0.3333, 1.0, 0.2459], ["H", 0.1667, 0.1667, 0.2459], ["H", 0.3333, 0.5, 0.2459], ["H", 0.5, 0.8333, 0.2459], ["H", 0.6667, 0.6667, 0.2459], ["H", 0.6667, 0.1667, 0.2459], ["H", 0.8333, 0.5, 0.2459], ["H", 0.0, 0.8333, 0.2459], ["H", 1.0, 0.3333, 0.2459], ["O", 0.9986, 0.6374, 0.9153], ["O", 0.3317, 0.2017, 0.964], ["Zn", 0.1683, 0.7423, 0.6833], ["O", 0.9905, 0.1514, 0.9158], ["Hf", 0.4889, 0.817, 0.6387], ["O", 0.6796, 0.5174, 0.6522], ["O", 0.08, 0.0037, 0.7072], ["Hf", 0.5162, 0.3444, 0.6348], ["Zn", 0.4358, 0.9469, 0.8936], ["O", 0.1132, 0.1186, 0.803], ["O", 0.4638, 0.3124, 0.8645], ["O", 0.6529, 0.546, 0.8395], ["Hf", 0.4746, 0.3609, 0.9397], ["O", 0.3844, 0.1574, 0.7018], ["O", 0.2917, 0.6463, 0.7685], ["Zn", 0.0216, 0.3417, 0.63], ["Hf", 0.641, 0.1749, 0.9358], ["O", 0.0055, 0.1153, 0.6569], ["Zn", 0.2597, 0.7953, 0.7773], ["O", 0.5176, 0.6754, 0.6579], ["Zn", 0.8413, 0.6221, 0.7778], ["Zn", 0.8594, 0.0057, 0.6285], ["Zn", 0.0197, 0.8406, 0.9458], ["O", 0.7426, 0.4433, 0.7], ["O", 0.8255, 0.3469, 0.9208], ["Zn", 0.9797, 0.2309, 0.6843], ["Zn", 0.7443, 0.1812, 0.8716], ["O", 0.8397, 0.6743, 0.9606], ["Zn", 0.5615, 0.6722, 0.6964], ["Zn", 0.2664, 0.4746, 0.7796], ["Zn", 0.8386, 0.5109, 0.9439], ["Hf", 0.114, 0.3032, 0.8931], ["Zn", 0.1718, 0.1561, 0.6252], ["O", 0.1592, 0.8145, 0.6103], ["O", 0.952, 0.3027, 0.8718], ["Zn", 0.7339, 0.7949, 0.7455], ["O", 0.6456, 0.3378, 0.9609], ["O", 0.3435, 0.3145, 0.6545], ["O", 0.6786, 0.3289, 0.6107], ["Zn", 0.8612, 0.3779, 0.7838], ["Zn", 0.8317, 0.2262, 0.7338], ["Zn", 0.1542, 0.1641, 0.9464], ["O", 0.7545, 0.7323, 0.708], ["Hf", 0.6101, 0.3149, 0.8357], ["Zn", 0.5876, 0.2538, 0.6986], ["Hf", 0.8279, 0.6351, 0.6842], ["O", 0.3412, 0.0056, 0.8697], ["O", 0.1802, 0.489, 0.6543], ["O", 0.1863, 0.0057, 0.6512], ["Zn", 0.8516, 0.5202, 0.6259], ["Hf", 0.9435, 0.4788, 0.8876], ["O", 0.5156, 0.0117, 0.9608], ["Zn", 0.0532, 0.5698, 0.7315], ["Zn", 0.1298, 0.7571, 0.8328], ["O", 0.3599, 0.1733, 0.6097], ["Hf", 0.3163, 0.1512, 0.8903], ["O", 0.9758, 0.6053, 0.6594], ["O", 0.1689, 0.3227, 0.6098], ["O", 0.9701, 0.7544, 0.8085], ["O", 0.75, 0.3967, 0.869], ["O", 0.005, 0.5048, 0.9627], ["O", 0.5812, 0.8201, 0.7251], ["O", 0.1228, 0.4821, 0.9088], ["Zn", 0.0392, 0.1247, 0.733], ["Zn", 0.0113, 0.1901, 0.7851], ["Zn", 0.3018, 0.2192, 0.7862], ["O", 0.9912, 0.9902, 0.962], ["O", 0.164, 0.3008, 0.7584], ["O", 0.6901, 0.657, 0.7754], ["O", 0.1736, 0.2772, 0.7018], ["O", 0.2918, 0.8575, 0.814], ["Zn", 0.315, 0.2906, 0.8364], ["O", 0.8053, 0.1553, 0.96], ["Zn", 0.0106, 0.8416, 0.6296], ["O", 0.5001, 0.4957, 0.6105], ["O", 0.6332, 0.0665, 0.9018], ["Zn", 0.8477, 0.6013, 0.8343], ["Zn", 0.6858, 0.6871, 0.9396], ["O", 0.5154, 0.5215, 0.9635], ["Zn", 0.6236, 0.4929, 0.8788], ["O", 0.8646, 0.073, 0.7102], ["O", 0.0067, 0.9949, 0.6075], ["O", 0.7889, 0.8521, 0.9151], ["Zn", 0.3313, 0.4828, 0.6338], ["Zn", 0.3196, 0.9761, 0.6302], ["Hf", 0.2271, 0.1459, 0.6815], ["O", 0.1473, 0.0053, 0.9122], ["O", 0.632, 0.5177, 0.916], ["O", 0.1301, 0.3126, 0.9624], ["O", 0.9399, 0.9285, 0.7561], ["O", 0.6373, 0.9892, 0.6604], ["O", 0.3992, 0.2598, 0.7534], ["Zn", 0.0521, 0.8607, 0.7343], ["Zn", 0.9668, 0.9579, 0.9035], ["O", 0.7572, 0.4289, 0.8067], ["Zn", 0.8951, 0.4282, 0.6831], ["O", 0.8613, 0.8054, 0.6571], ["O", 0.8302, 0.1563, 0.6099], ["O", 0.872, 0.2237, 0.7726], ["O", 0.0102, 0.7136, 0.708], ["Zn", 0.6526, 0.9903, 0.704], ["O", 0.3154, 0.6625, 0.9638], ["Zn", 0.9028, 0.9434, 0.6861], ["Zn", 0.9781, 0.3268, 0.9465], ["O", 0.2288, 0.9077, 0.7522], ["O", 0.5076, 0.9972, 0.6127], ["O", 0.3961, 0.5332, 0.7153], ["O", 0.3167, 0.8151, 0.6552], ["O", 0.482, 0.1987, 0.9166], ["O", 0.0058, 0.6166, 0.8552], ["O", 0.3043, 0.3119, 0.9144], ["O", 0.6709, 0.8418, 0.6127], ["Zn", 0.3864, 0.6957, 0.7339], ["O", 0.6492, 0.8293, 0.9613], ["O", 0.0028, 0.4925, 0.6095], ["O", 0.8618, 0.2836, 0.6571], ["Zn", 0.8203, 0.9932, 0.9439], ["O", 0.3488, 0.6712, 0.6104], ["O", 0.421, 0.2009, 0.8154], ["O", 0.1858, 0.2118, 0.8664], ["O", 0.8401, 0.6739, 0.6086], ["Hf", 0.1746, 0.6607, 0.9366], ["Zn", 0.3336, 0.3578, 0.732], ["Zn", 0.0103, 0.9264, 0.7932], ["O", 0.368, 0.4286, 0.8061], ["O", 0.6188, 0.1412, 0.8404], ["Zn", 0.4121, 0.0258, 0.8321], ["Hf", 0.6815, 0.1601, 0.637], ["Zn", 0.1656, 0.6448, 0.6309], ["Zn", 0.6828, 0.6793, 0.6315], ["Zn", 0.4808, 0.8246, 0.9475], ["O", 0.9523, 0.5511, 0.7635], ["O", 0.3526, 0.7915, 0.9162], ["O", 0.2241, 0.6503, 0.7101], ["O", 0.9829, 0.3801, 0.7117], ["Zn", 0.3548, 0.0845, 0.7386], ["O", 0.1593, 0.8068, 0.9611], ["Zn", 0.2209, 0.4814, 0.6934], ["O", 0.5571, 0.213, 0.6572], ["O", 0.6465, 0.1457, 0.7192], ["Zn", 0.5682, 0.5567, 0.8044]]}, "structure_after_r2scan": {"lattice_angstrom": [[9.567, 5.524, 0.0], [-9.567, 5.524, 0.0], [0.0, 0.0, 49.008]], "sites_fractional": [["Ga", 0.0035, 0.4982, 0.5722], ["Ga", 0.1668, 0.829, 0.5731], ["Ga", 0.0041, 0.9979, 0.5704], ["Ga", 0.1688, 0.3308, 0.5721], ["Ga", 0.3375, 0.6662, 0.573], ["Ga", 0.3413, 0.1675, 0.5721], ["Ga", 0.5024, 0.5005, 0.5727], ["Ga", 0.6702, 0.8345, 0.5742], ["Ga", 0.5025, 0.9986, 0.5739], ["Ga", 0.6715, 0.333, 0.5724], ["Ga", 0.8366, 0.6679, 0.5718], ["Ga", 0.8355, 0.1646, 0.5722], ["N", 0.1706, 0.665, 0.5596], ["N", 0.336, 0.997, 0.5603], ["N", 0.1731, 0.1665, 0.5591], ["N", 0.3355, 0.4993, 0.5597], ["N", 0.5042, 0.8342, 0.5603], ["N", 0.5064, 0.3358, 0.5594], ["N", 0.6683, 0.6684, 0.5599], ["N", 0.8351, 0.9982, 0.5594], ["N", 0.6676, 0.1645, 0.5599], ["N", 0.8366, 0.4994, 0.5595], ["N", 0.004, 0.8315, 0.5585], ["N", 0.0017, 0.3308, 0.5593], ["Ga", 0.1673, 0.6666, 0.5198], ["Ga", 0.3337, 0.9993, 0.52], ["Ga", 0.1679, 0.167, 0.5194], ["Ga", 0.3336, 0.5001, 0.5198], ["Ga", 0.5008, 0.8338, 0.5201], ["Ga", 0.501, 0.334, 0.5196], ["Ga", 0.6668, 0.6673, 0.5199], ["Ga", 0.8328, 0.9994, 0.5196], ["Ga", 0.6663, 0.1661, 0.5198], ["Ga", 0.8337, 0.4999, 0.5196], ["Ga", 0.0008, 0.8329, 0.5192], ["Ga", 0.0002, 0.333, 0.5196], ["N", 0.0, 0.5, 0.5065], ["N", 0.1667, 0.8333, 0.5065], ["N", 0.0, 0.0, 0.5065], ["N", 0.1667, 0.3333, 0.5065], ["N", 0.3333, 0.6667, 0.5065], ["N", 0.3333, 0.1667, 0.5065], ["N", 0.5, 0.5, 0.5065], ["N", 0.6667, 0.8333, 0.5065], ["N", 0.5, 0.0, 0.5065], ["N", 0.6667, 0.3333, 0.5065], ["N", 0.8333, 0.6667, 0.5065], ["N", 0.8333, 0.1667, 0.5065], ["Ga", 0.0, 0.5, 0.4665], ["Ga", 0.1667, 0.8333, 0.4665], ["Ga", 0.0, 0.0, 0.4665], ["Ga", 0.1667, 0.3333, 0.4665], ["Ga", 0.3333, 0.6667, 0.4665], ["Ga", 0.3333, 0.1667, 0.4665], ["Ga", 0.5, 0.5, 0.4665], ["Ga", 0.6667, 0.8333, 0.4665], ["Ga", 0.5, 0.0, 0.4665], ["Ga", 0.6667, 0.3333, 0.4665], ["Ga", 0.8333, 0.6667, 0.4665], ["Ga", 0.8333, 0.1667, 0.4665], ["N", 0.1667, 0.6667, 0.4535], ["N", 0.3333, 1.0, 0.4535], ["N", 0.1667, 0.1667, 0.4535], ["N", 0.3333, 0.5, 0.4535], ["N", 0.5, 0.8333, 0.4535], ["N", 0.5, 0.3333, 0.4535], ["N", 0.6667, 0.6667, 0.4535], ["N", 0.8333, 1.0, 0.4535], ["N", 0.6667, 0.1667, 0.4535], ["N", 0.8333, 0.5, 0.4535], ["N", 0.0, 0.8333, 0.4535], ["N", 1.0, 0.3333, 0.4535], ["Ga", 0.1667, 0.6667, 0.4135], ["Ga", 0.3333, 1.0, 0.4135], ["Ga", 0.1667, 0.1667, 0.4135], ["Ga", 0.3333, 0.5, 0.4135], ["Ga", 0.5, 0.8333, 0.4135], ["Ga", 0.5, 0.3333, 0.4135], ["Ga", 0.6667, 0.6667, 0.4135], ["Ga", 0.8333, 1.0, 0.4135], ["Ga", 0.6667, 0.1667, 0.4135], ["Ga", 0.8333, 0.5, 0.4135], ["Ga", 0.0, 0.8333, 0.4135], ["Ga", 1.0, 0.3333, 0.4135], ["N", 0.0, 0.5, 0.4005], ["N", 0.1667, 0.8333, 0.4005], ["N", 0.0, 0.0, 0.4005], ["N", 0.1667, 0.3333, 0.4005], ["N", 0.3333, 0.6667, 0.4005], ["N", 0.3333, 0.1667, 0.4005], ["N", 0.5, 0.5, 0.4005], ["N", 0.6667, 0.8333, 0.4005], ["N", 0.5, 0.0, 0.4005], ["N", 0.6667, 0.3333, 0.4005], ["N", 0.8333, 0.6667, 0.4005], ["N", 0.8333, 0.1667, 0.4005], ["Ga", 0.0, 0.5, 0.3605], ["Ga", 0.1667, 0.8333, 0.3605], ["Ga", 0.0, 0.0, 0.3605], ["Ga", 0.1667, 0.3333, 0.3605], ["Ga", 0.3333, 0.6667, 0.3605], ["Ga", 0.3333, 0.1667, 0.3605], ["Ga", 0.5, 0.5, 0.3605], ["Ga", 0.6667, 0.8333, 0.3605], ["Ga", 0.5, 0.0, 0.3605], ["Ga", 0.6667, 0.3333, 0.3605], ["Ga", 0.8333, 0.6667, 0.3605], ["Ga", 0.8333, 0.1667, 0.3605], ["N", 0.1667, 0.6667, 0.3475], ["N", 0.3333, 1.0, 0.3475], ["N", 0.1667, 0.1667, 0.3475], ["N", 0.3333, 0.5, 0.3475], ["N", 0.5, 0.8333, 0.3475], ["N", 0.5, 0.3333, 0.3475], ["N", 0.6667, 0.6667, 0.3475], ["N", 0.8333, 1.0, 0.3475], ["N", 0.6667, 0.1667, 0.3475], ["N", 0.8333, 0.5, 0.3475], ["N", 0.0, 0.8333, 0.3475], ["N", 1.0, 0.3333, 0.3475], ["H", 0.3333, 1.0, 0.3267], ["H", 0.1667, 0.1667, 0.3267], ["H", 0.3333, 0.5, 0.3267], ["H", 0.5, 0.8333, 0.3267], ["H", 0.6667, 0.6667, 0.3267], ["H", 0.6667, 0.1667, 0.3267], ["H", 0.8333, 0.5, 0.3267], ["H", 0.0, 0.8333, 0.3267], ["H", 1.0, 0.3333, 0.3267], ["Ga", 0.9993, 0.5019, 0.0006], ["Ga", 0.1662, 0.8314, 0.999], ["Ga", 0.9974, 0.0, 0.0003], ["Ga", 0.1608, 0.3325, 0.9993], ["Ga", 0.3277, 0.6636, 0.001], ["Ga", 0.3302, 0.1706, 0.0006], ["Ga", 0.4983, 0.5042, 0.0008], ["Ga", 0.6608, 0.8322, 0.9997], ["Ga", 0.4981, 0.0028, 0.999], ["Ga", 0.6607, 0.3358, 0.9998], ["Ga", 0.832, 0.6695, 0.9992], ["Ga", 0.8268, 0.1661, 0.9992], ["N", 0.1637, 0.6671, 0.014], ["N", 0.331, 0.0014, 0.0119], ["N", 0.1619, 0.1665, 0.0135], ["N", 0.3287, 0.4979, 0.0133], ["N", 0.4959, 0.8347, 0.0128], ["N", 0.4979, 0.3365, 0.0138], ["N", 0.6674, 0.6705, 0.0132], ["N", 0.8289, 0.0004, 0.0123], ["N", 0.6632, 0.1696, 0.0126], ["N", 0.8301, 0.5014, 0.0122], ["N", 0.0001, 0.8338, 0.0126], ["N", 0.9932, 0.332, 0.013], ["Ga", 0.1663, 0.667, 0.0532], ["Ga", 0.333, 0.9999, 0.0523], ["Ga", 0.166, 0.1669, 0.0529], ["Ga", 0.3324, 0.4993, 0.0529], ["Ga", 0.4996, 0.8338, 0.0527], ["Ga", 0.5, 0.3338, 0.0531], ["Ga", 0.6673, 0.6675, 0.0529], ["Ga", 0.8328, 0.0002, 0.0525], ["Ga", 0.6664, 0.1672, 0.0526], ["Ga", 0.8328, 0.5003, 0.0525], ["Ga", 0.0003, 0.8333, 0.0525], ["Ga", 0.9991, 0.3329, 0.0527], ["N", 0.0, 0.5, 0.0661], ["N", 0.1667, 0.8333, 0.0661], ["N", 0.0, 0.0, 0.0661], ["N", 0.1667, 0.3333, 0.0661], ["N", 0.3333, 0.6667, 0.0661], ["N", 0.3333, 0.1667, 0.0661], ["N", 0.5, 0.5, 0.0661], ["N", 0.6667, 0.8333, 0.0661], ["N", 0.5, 0.0, 0.0661], ["N", 0.6667, 0.3333, 0.0661], ["N", 0.8333, 0.6667, 0.0661], ["N", 0.8333, 0.1667, 0.0661], ["Ga", 0.0, 0.5, 0.106], ["Ga", 0.1667, 0.8333, 0.106], ["Ga", 0.0, 0.0, 0.106], ["Ga", 0.1667, 0.3333, 0.106], ["Ga", 0.3333, 0.6667, 0.106], ["Ga", 0.3333, 0.1667, 0.106], ["Ga", 0.5, 0.5, 0.106], ["Ga", 0.6667, 0.8333, 0.106], ["Ga", 0.5, 0.0, 0.106], ["Ga", 0.6667, 0.3333, 0.106], ["Ga", 0.8333, 0.6667, 0.106], ["Ga", 0.8333, 0.1667, 0.106], ["N", 0.1667, 0.6667, 0.1191], ["N", 0.3333, 1.0, 0.1191], ["N", 0.1667, 0.1667, 0.1191], ["N", 0.3333, 0.5, 0.1191], ["N", 0.5, 0.8333, 0.1191], ["N", 0.5, 0.3333, 0.1191], ["N", 0.6667, 0.6667, 0.1191], ["N", 0.8333, 1.0, 0.1191], ["N", 0.6667, 0.1667, 0.1191], ["N", 0.8333, 0.5, 0.1191], ["N", 0.0, 0.8333, 0.1191], ["N", 1.0, 0.3333, 0.1191], ["Ga", 0.1667, 0.6667, 0.159], ["Ga", 0.3333, 1.0, 0.159], ["Ga", 0.1667, 0.1667, 0.159], ["Ga", 0.3333, 0.5, 0.159], ["Ga", 0.5, 0.8333, 0.159], ["Ga", 0.5, 0.3333, 0.159], ["Ga", 0.6667, 0.6667, 0.159], ["Ga", 0.8333, 1.0, 0.159], ["Ga", 0.6667, 0.1667, 0.159], ["Ga", 0.8333, 0.5, 0.159], ["Ga", 0.0, 0.8333, 0.159], ["Ga", 1.0, 0.3333, 0.159], ["N", 0.0, 0.5, 0.172], ["N", 0.1667, 0.8333, 0.172], ["N", 0.0, 0.0, 0.172], ["N", 0.1667, 0.3333, 0.172], ["N", 0.3333, 0.6667, 0.172], ["N", 0.3333, 0.1667, 0.172], ["N", 0.5, 0.5, 0.172], ["N", 0.6667, 0.8333, 0.172], ["N", 0.5, 0.0, 0.172], ["N", 0.6667, 0.3333, 0.172], ["N", 0.8333, 0.6667, 0.172], ["N", 0.8333, 0.1667, 0.172], ["Ga", 0.0, 0.5, 0.212], ["Ga", 0.1667, 0.8333, 0.212], ["Ga", 0.0, 0.0, 0.212], ["Ga", 0.1667, 0.3333, 0.212], ["Ga", 0.3333, 0.6667, 0.212], ["Ga", 0.3333, 0.1667, 0.212], ["Ga", 0.5, 0.5, 0.212], ["Ga", 0.6667, 0.8333, 0.212], ["Ga", 0.5, 0.0, 0.212], ["Ga", 0.6667, 0.3333, 0.212], ["Ga", 0.8333, 0.6667, 0.212], ["Ga", 0.8333, 0.1667, 0.212], ["N", 0.1667, 0.6667, 0.225], ["N", 0.3333, 1.0, 0.225], ["N", 0.1667, 0.1667, 0.225], ["N", 0.3333, 0.5, 0.225], ["N", 0.5, 0.8333, 0.225], ["N", 0.5, 0.3333, 0.225], ["N", 0.6667, 0.6667, 0.225], ["N", 0.8333, 1.0, 0.225], ["N", 0.6667, 0.1667, 0.225], ["N", 0.8333, 0.5, 0.225], ["N", 0.0, 0.8333, 0.225], ["N", 1.0, 0.3333, 0.225], ["H", 0.3333, 1.0, 0.2459], ["H", 0.1667, 0.1667, 0.2459], ["H", 0.3333, 0.5, 0.2459], ["H", 0.5, 0.8333, 0.2459], ["H", 0.6667, 0.6667, 0.2459], ["H", 0.6667, 0.1667, 0.2459], ["H", 0.8333, 0.5, 0.2459], ["H", 0.0, 0.8333, 0.2459], ["H", 1.0, 0.3333, 0.2459], ["O", 1.0, 0.641, 0.9152], ["O", 0.3321, 0.2059, 0.9642], ["Zn", 0.1769, 0.7359, 0.6848], ["O", 0.9933, 0.1582, 0.916], ["Hf", 0.4912, 0.817, 0.6392], ["O", 0.6847, 0.5176, 0.6529], ["O", 0.0836, 0.0082, 0.7071], ["Hf", 0.5187, 0.3484, 0.6351], ["Zn", 0.4357, 0.9502, 0.8933], ["O", 0.1235, 0.1226, 0.8043], ["O", 0.4647, 0.3137, 0.8642], ["O", 0.6582, 0.5472, 0.8393], ["Hf", 0.474, 0.3632, 0.9396], ["O", 0.3935, 0.2004, 0.7043], ["O", 0.2983, 0.6412, 0.7682], ["Zn", 0.0223, 0.3417, 0.6308], ["Hf", 0.6409, 0.1771, 0.9358], ["O", 0.994, 0.1093, 0.6577], ["Zn", 0.2769, 0.7994, 0.7759], ["O", 0.5255, 0.6816, 0.659], ["Zn", 0.852, 0.6247, 0.7787], ["Zn", 0.8603, 0.0075, 0.6283], ["Zn", 0.0201, 0.8431, 0.945], ["O", 0.75, 0.4497, 0.701], ["O", 0.826, 0.3497, 0.921], ["Zn", 0.9707, 0.2272, 0.6856], ["Zn", 0.7456, 0.187, 0.872], ["O", 0.8405, 0.6759, 0.9608], ["Zn", 0.5726, 0.675, 0.697], ["Zn", 0.2779, 0.4684, 0.777], ["Zn", 0.8392, 0.5136, 0.9436], ["Hf", 0.1177, 0.3081, 0.8929], ["Zn", 0.1762, 0.1568, 0.6248], ["O", 0.1623, 0.817, 0.6109], ["O", 0.9535, 0.3061, 0.8722], ["Zn", 0.7521, 0.8001, 0.7461], ["O", 0.6448, 0.3386, 0.9611], ["O", 0.3443, 0.3196, 0.654], ["O", 0.678, 0.3284, 0.611], ["Zn", 0.871, 0.3808, 0.7844], ["Zn", 0.816, 0.2126, 0.7354], ["Zn", 0.1544, 0.1663, 0.9461], ["O", 0.7672, 0.741, 0.7085], ["Hf", 0.6108, 0.3165, 0.8351], ["Zn", 0.5938, 0.2655, 0.6974], ["Hf", 0.841, 0.6416, 0.6853], ["O", 0.3385, 0.0063, 0.8694], ["O", 0.1839, 0.4902, 0.6542], ["O", 0.193, 0.0154, 0.6516], ["Zn", 0.8523, 0.5208, 0.6267], ["Hf", 0.9463, 0.4819, 0.8875], ["O", 0.5167, 0.0146, 0.961], ["Zn", 0.0561, 0.5611, 0.7323], ["Zn", 0.1364, 0.7536, 0.8313], ["O", 0.3645, 0.1769, 0.6097], ["Hf", 0.3171, 0.154, 0.8898], ["O", 0.9826, 0.606, 0.6601], ["O", 0.1671, 0.3205, 0.6098], ["O", 0.9781, 0.7583, 0.8098], ["O", 0.7517, 0.3994, 0.8692], ["O", 0.0062, 0.5065, 0.9627], ["O", 0.5842, 0.8181, 0.7253], ["O", 0.126, 0.4865, 0.909], ["Zn", 0.0501, 0.1318, 0.7329], ["Zn", 0.0218, 0.1909, 0.7847], ["Zn", 0.3086, 0.2159, 0.7844], ["O", 0.9917, 0.9918, 0.9622], ["O", 0.1818, 0.2869, 0.7584], ["O", 0.7018, 0.6614, 0.7757], ["O", 0.162, 0.2781, 0.7001], ["O", 0.302, 0.8543, 0.8133], ["Zn", 0.3097, 0.2837, 0.8349], ["O", 0.8055, 0.1575, 0.9603], ["Zn", 0.0143, 0.8443, 0.6299], ["O", 0.5027, 0.4982, 0.6107], ["O", 0.6331, 0.0689, 0.902], ["Zn", 0.8528, 0.6031, 0.8349], ["Zn", 0.6868, 0.6894, 0.9397], ["O", 0.5162, 0.5227, 0.9638], ["Zn", 0.6236, 0.4908, 0.8788], ["O", 0.8565, 0.0711, 0.7124], ["O", 0.009, 0.9961, 0.6078], ["O", 0.7918, 0.856, 0.9156], ["Zn", 0.3303, 0.4822, 0.6324], ["Zn", 0.3225, 0.978, 0.6311], ["Hf", 0.2284, 0.1553, 0.6817], ["O", 0.1476, 0.0102, 0.9124], ["O", 0.6314, 0.5206, 0.916], ["O", 0.1292, 0.3132, 0.9628], ["O", 0.9574, 0.932, 0.7569], ["O", 0.6336, 0.9918, 0.6616], ["O", 0.4401, 0.2632, 0.7566], ["Zn", 0.0864, 0.8792, 0.7343], ["Zn", 0.9676, 0.9661, 0.903], ["O", 0.764, 0.4312, 0.8069], ["Zn", 0.9032, 0.432, 0.6836], ["O", 0.8674, 0.8041, 0.6577], ["O", 0.8283, 0.1569, 0.6102], ["O", 0.8789, 0.2233, 0.7735], ["O", 0.0229, 0.7175, 0.7092], ["Zn", 0.6452, 0.9868, 0.7041], ["O", 0.3159, 0.6659, 0.9639], ["Zn", 0.9033, 0.944, 0.6868], ["Zn", 0.9789, 0.3284, 0.946], ["O", 0.2667, 0.9218, 0.7498], ["O", 0.5088, 0.9977, 0.6131], ["O", 0.4124, 0.5227, 0.7155], ["O", 0.319, 0.8152, 0.656], ["O", 0.4808, 0.2003, 0.9167], ["O", 0.0131, 0.6162, 0.8548], ["O", 0.3044, 0.3154, 0.9143], ["O", 0.6731, 0.8435, 0.6132], ["Zn", 0.3921, 0.6857, 0.7337], ["O", 0.6492, 0.8306, 0.9615], ["O", 0.003, 0.4924, 0.61], ["O", 0.8604, 0.284, 0.6578], ["Zn", 0.8211, 0.9958, 0.9443], ["O", 0.3511, 0.6717, 0.6109], ["O", 0.4211, 0.1975, 0.8159], ["O", 0.1861, 0.2136, 0.8662], ["O", 0.8419, 0.6743, 0.609], ["Hf", 0.1761, 0.6638, 0.9366], ["Zn", 0.3911, 0.3555, 0.7303], ["Zn", 0.0199, 0.9301, 0.7944], ["O", 0.3752, 0.4289, 0.8055], ["O", 0.6206, 0.1438, 0.8409], ["Zn", 0.414, 0.0251, 0.8318], ["Hf", 0.6812, 0.1613, 0.6372], ["Zn", 0.1658, 0.6453, 0.6316], ["Zn", 0.6882, 0.6822, 0.6327], ["Zn", 0.4822, 0.8277, 0.9473], ["O", 0.9694, 0.5579, 0.7656], ["O", 0.3542, 0.795, 0.9162], ["O", 0.2268, 0.6336, 0.7103], ["O", 0.9628, 0.3692, 0.7144], ["Zn", 0.4263, 0.0996, 0.7393], ["O", 0.1587, 0.8088, 0.9612], ["Zn", 0.2383, 0.4773, 0.6925], ["O", 0.5551, 0.213, 0.6578], ["O", 0.616, 0.1327, 0.7221], ["Zn", 0.5744, 0.5569, 0.8039]]}, "definitions": "The barrier for holes is the channel's valence edge less the insulator's, and that for electrons is the insulator's conduction edge less the channel's. By our own rule, the glass's valence edge passes over one filled level for every 20 anions, which in oxides usually puts it 0.2 to 0.7 eV under the highest, and with nitrogen can put it further. Its conduction edge passes over up to as many empty levels that are spread over fewer than ten atoms.", "run_times": ["r²SCAN and HSE06 on the channel's crystal (4 atoms): 11 s on 16 vCPUs (Intel Xeon).", "melt, quench and vibrations of the glass with PET-MAD, 6 runs (132 atoms): 2,299 to 7,343 s each on 4 vCPUs (AMD EPYC).", "r²SCAN relaxation of the glass in the DFT code, 6 runs (132 atoms): 140 to 523 s each on 16 vCPUs (AMD EPYC, Intel Xeon).", "levels of the glass in the DFT code, once with HSE06 and twice with dielectric-dependent PBE0, 6 runs (132 atoms): 691 to 1,113 s each on 16 vCPUs (AMD EPYC, Intel Xeon).", "melt and quench of the insulator on the channel with PET-MAD, 10 runs (309 atoms): 831 to 2,383 s each on 16 vCPUs (AMD EPYC, Intel Xeon).", "r²SCAN relaxation of the stack in the DFT code, 10 runs (399 atoms): 593 to 1,968 s each on 16 vCPUs (AMD EPYC, Intel Xeon)."]}